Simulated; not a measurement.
{"formula": "Bi3InSn2Se8", "space_group": "C2/m", "property": "point defect", "of": {"defect": "Sb on Sn's site"}, "method": {"name": "HSE06 supercell at one k-point, with the atoms held where r²SCAN+rVV10 left them after a search in PBEsol, and corrected for its size", "program": "VASP 6.6.1, with our DFT code for the band gap and the permittivities, and pydefect 0.10.1 for the correction", "known_error": "Twenty donors' levels were 0.13 eV from measured ones on average, but the eight deeper than 0.1 eV were 0.3 off and the worst 1.2."}, "notes": ["Charges from +1 to −1 were calculated, in a supercell of 70 atoms whose images lie 12.4 Å apart. There, at one mean-value k-point, away from Γ, VASP relaxed ten defect structures with PBEsol, and then, with r²SCAN+rVV10, the best at each charge that the defect held. A relaxation stops, often at its first step in the second functional, once it is predicted to gain under 4 meV more in the first or 8 meV in the second, and that gain is counted. One that runs out of steps may have up to 50 meV left. The size correction (after Kumagai and Oba) uses a static permittivity of 26 to 69 by axis.", "Only the nearest neighbours are listed, so longer bonds may be left out.", "A shallow level's depth isn't the hybrid's own, since the model takes its mass and permittivity from the study in r²SCAN.", "The remaining notes are on the crystal's structure and ground state.", "Without spin–orbit coupling, the gap in r²SCAN+rVV10 of a compound of Pb, Bi or Po can be far wider than the real one, as it is in PbTe and Bi₂Te₃.", "With spin–orbit coupling a gap in r²SCAN+rVV10 is usually too narrow, so it needn't be nearer the real one than the gap without."], "caution": "Some of these results are doubtful; see the notes after them.", "values": {"host_band_gap_eV": 0.65, "stable_charges": [1, 0], "transition_levels": [{"charges": "+1/0", "above_valence_band_eV": 0.65, "below_conduction_band_eV": 0.0, "kind": "shallow donor"}]}, "structure": {"cell": {"a": 13.636, "b": 4.123, "c": 15.429, "beta": 114.09}, "sites": [["Bi", "2a", 0, 0, 0], ["Bi", "4i", 0.3495, 0, 0.1396], ["In", "2d", 0, 0.5, 0.5], ["Sn", "4i", 0.2819, 0, 0.6428], ["Se", "4i", 0.0028, 0, 0.1918], ["Se", "4i", 0.1184, 0, 0.4648], ["Se", "4i", 0.3354, 0, 0.9365], ["Se", "4i", 0.3397, 0, 0.3209]], "relaxed_in": "r²SCAN+rVV10", "starting_structure": "a calculated one from the Open Quantum Materials Database"}, "ground_state": {"method": "r²SCAN+rVV10", "program": "our DFT code", "energy_above_hull_meV_per_atom": 8, "magnetic_order": "none"}, "notes_on_the_results": {"notes": ["VASP then ran HSE06 on two of the defect's structures and on the perfect cell, with the atoms held. Those are the states that were stable in r²SCAN or might become so, and the hybrid hasn't tested any other charge. The valence-band top is the perfect cell's highest level, moved by r²SCAN's step from its k-point to the true top, and the gap of 0.7 eV is HSE06's by our DFT code. Spin–orbit coupling is left out, and may narrow that gap by up to about 1 eV.", "As the Fermi level rises through the gap, the defect's charge goes from +1 to 0. (+1/0) is shallow: no deeper state of its electron was found, and a hydrogen-like model with a calculated band mass of 0.18 free-electron masses binds it by under 0.01 eV. No negative state was found to be stable in the gap.", "Counting from the valence-band top, the study from r²SCAN+rVV10's energies, in the same gap, has (+1/0) shallow, under 0.01 eV from the conduction-band bottom by a hydrogen-like model.", "At a charge of +1, it has 5 Se at 2.60 to 3.21 Å, where Sn had 5 Se at 2.74 to 3.27 Å.", "In HSE06 some of the charge is in a band at a charge of 0, so that state is left out.", "At a charge of −1 the extra electrons spread widely from each of the search's usual starting structures that settled in PBEsol, whose conduction band lies too low. So four distorted starting structures were relaxed again at a k-point where that band lies 0.22 eV higher. None gave a settled structure with those electrons localised in the gap. A DX centre isn't ruled out.", "These further numbers aren't settled. A state at a charge of 0 isn't counted, since some of the charge is in a band. If it is counted, then by HSE06's own states, at +1 and 0, (+1/0) lies 0.55 eV inside the conduction band. The energy of so spread an electron depends on the cell. At its one k-point, the perfect crystal's lowest empty level lies 0.64 eV above the conduction-band bottom, and the electron gains up to 0.07 eV by exchange with itself.", "The remaining notes are on the crystal's structure and ground state.", "Spin–orbit coupling takes the ground state's density of states at the Fermi level from 0.00 to 0.03 per eV per atom."]}, "run_times": {"this_property": ["Our DFT code, r²SCAN single point (14 atoms, 36 k-points): 12 s on 4 vCPUs (AMD EPYC).", "Our DFT code, r²SCAN single point (14 atoms, 135 k-points): 10 s on 16 vCPUs (Intel Xeon).", "Our DFT code, r²SCAN single point with band energies, 3 runs (14 atoms, 80 k-points): from 26 s (bands at 10 k-points) to 75 s (bands at 98 k-points) on 4 vCPUs (Intel Xeon), summing to 2.2 min.", "Our DFT code, r²SCAN single point with band energies, 3 runs (14 atoms): from 7 s (64 k-points, bands at 4 k-points) to 15 s (80 k-points, bands at 10 k-points) on 16 vCPUs, summing to 32 s.", "Our DFT code, HSE06 single point with band energies (14 atoms, 40 k-points, bands at 4 k-points): 3.2 min on 32 vCPUs (AMD EPYC).", "Our DFT code, r²SCAN DFPT Γ-point phonons, permittivity and Born charges with their ground state (14 atoms, 135 k-points, 270-point k-mesh for the density and further k-points of its own for the field's response): 5.9 min on 16 vCPUs (AMD EPYC).", "pydefect, finite-size charge corrections, 10 runs: 2 to 3 s each on 4 vCPUs (AMD EPYC), summing to 22 s.", "Its runs, timed or not, include those on the perfect crystal, and the semilocal search for the defect's structures."]}}